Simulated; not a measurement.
{"formula": "LiSrPO4", "space_group": "P6_1", "property": "spontaneous polarisation and its reversal", "method": {"name": "r²SCAN, by the Berry phase along a path from a relaxed non-polar structure, at 0 K", "program": "The DFT code, with our own scripts for that structure, the path, the branch and the barrier", "known_error": "In our tests on 22 ferroelectric phases, the polarisation at 0 K was typically 28% from the one measured at finite temperature and usually too high, by half or more in all five with barriers under 5 meV per atom. At worst it was 6.6 times the measured one in SrBi₂Ta₂O₉ and 3.5 times in Sn₂P₂S₆, or 1.9 and 2.3 times other published values, which we took up only after seeing those misses. No measurement tests the barrier or the field."}, "notes": ["The polarisation by this route is the change from the reference, a non-polar structure halfway to the reversed crystal, on the one branch that the Berry phase follows over 8 points of a path from there to the crystal, which are interpolated and not relaxed. It is the charge that this route carries, and one that moves other atoms, or turns whole molecules, can give another size or the opposite sign.", "The reference was relaxed with its symmetry held, and is given with its own axes, origin and order of sites.", "The ideal field comes from the path's steepest slope of the energy against the polarisation, with the whole crystal turning over at once. Real crystals switch at far lower fields, by moving the walls between domains, if they don't break down first.", "Of three far references that were found, DFT was given only the one that a learned potential, PET-OMat, chose after relaxing each itself. No value here is the potential's.", "References were sought only in the crystal's primitive cell. An antipolar order that needs a larger cell wasn't tried, and could lie far lower, even below the crystal.", "The remaining notes are on the crystal's structure and ground state.", "The gap in r²SCAN is typically 20 to 30% too narrow, by our tests."], "caution": "Some of these results are doubtful; see the notes after them.", "structure": {"cell": {"a": 4.99, "c": 24.661}, "sites": [["Li", "6a", 0.2802, 0.6108, 0], ["Sr", "6a", 0.0013, 0.0116, 0.3905], ["P", "6a", 0.2918, 0.6801, 0.8005], ["O", "6a", 0.0269, 0.3389, 0.3055], ["O", "6a", 0.0949, 0.6003, 0.1776], ["O", "6a", 0.1032, 0.7499, 0.4742], ["O", "6a", 0.1911, 0.6155, 0.0771]], "relaxed_in": "r²SCAN", "starting_structure": "a calculated one from the Materials Cloud three-dimensional crystals database, as copied in the data set Massive Atomic Diversity"}, "values": {"spontaneous_polarisation_μC_per_cm2": null, "switching_barrier_upper_bound_meV_per_atom": 146, "polar_well_depth_upper_bound_meV_per_atom": 35.9, "ideal_switching_field_upper_bound_MV_per_cm": 291, "polarisation_by_this_route_μC_per_cm2": 21.2, "its_components_along_the_axes_μC_per_cm2": {"c": 21.2}, "quanta_between_branches_μC_per_cm2": {"c": 74.3}, "shifts_along_the_polarisation_Å": {"Li": 0.82, "Sr": 0.17, "P": 0.01, "O1": 0.17, "O2": 0.3, "O3": -0.26, "O4": -0.21}, "reference_band_gap_eV": 5.78, "reference_energy_above_the_crystal_meV_per_atom": 35.9, "reference_structure": {"space_group": "P2_1/m", "cell": {"a": 4.777, "b": 25.818, "c": 4.929, "beta": 118.59}, "sites": [["Li", "2e", 0.2344, 0.25, 0.5179], ["Li", "4f", 0.3454, 0.5897, 0.7873], ["Sr", "2a", 0, 0, 0], ["Sr", "4f", 0.0534, 0.6676, 0.0951], ["P", "2e", 0.648, 0.25, 0.2013], ["P", "4f", 0.3728, 0.0842, 0.6174], ["O", "2e", 0.3126, 0.25, 0.1722], ["O", "2e", 0.6163, 0.25, 0.8736], ["O", "4f", 0.0881, 0.0882, 0.2864], ["O", "4f", 0.1544, 0.702, 0.624], ["O", "4f", 0.315, 0.5837, 0.405], ["O", "4f", 0.3615, 0.0347, 0.782], ["O", "4f", 0.3975, 0.1311, 0.8246]]}}, "ground_state": {"method": "r²SCAN", "program": "dft", "energy_above_hull_meV_per_atom": 13, "magnetic_order": "none"}, "notes_on_the_results": {"notes": ["The polarisation is given as this route's and not as the crystal's, since the route carries so little charge for its barrier that a field is unlikely to drive it.", "The shifts of the crystal's sites run from the reference to the crystal, and are measured from the mean of the O atoms. The largest shift in any direction is 1.42 Å, of O.", "The path has a hump, 44% of the way from the crystal to the reference. It may be far smaller or absent on a better path, and another route could be easier. Without the hump, the barrier would be the reference's own height.", "The path has a gap at every point that was calculated.", "Another reference, in space group P6_122, lies 440 meV per atom above the crystal. Its unrelaxed path's barrier is 440 meV per atom. It gives the same polarisation.", "The search went on to far references, which take a large shear, or a shift of over 1.2 Å for some atom or 0.56 Å as a root mean square. Their paths' values are printed only for comparison, since a real crystal may well not switch by so long a route.", "A far one, in space group P6_122, lies 128 meV per atom above the crystal. Its unrelaxed path's barrier is 134 meV per atom, and it carries 21.2 μC/cm²."]}, "run_times": {"this_property": ["r²SCAN relaxation, 4 runs (42 atoms): from 12 s (32 k-points, 2 steps) to 36 s (25 k-points, 11 steps) on 16 vCPUs (AMD EPYC), summing to 84 s.", "r²SCAN single point, 3 runs (42 atoms): from 18 s (98 k-points) to 35 s (96 k-points) on 16 vCPUs, summing to 73 s.", "r²SCAN single point with band energies, 6 runs (42 atoms): from 14 s (25 k-points, bands at 16 k-points) to 33 s (25 k-points, bands at 94 k-points) on 16 vCPUs, summing to 2.0 min.", "r²SCAN single point with Berry-phase polarisation, 24 runs (42 atoms): from 11 s (50 k-points) to 44 s (72 k-points) on 16 vCPUs, summing to 8.3 min.", "r²SCAN single point with Berry-phase polarisation, 2 runs (42 atoms, 50 k-points): 26 to 33 s each on 4 vCPUs (Intel Xeon).", "The learned potential PET-OMat, screening of polarisation-switching paths (42 atoms, 3 paths): 38 s on 4 vCPUs (Intel Xeon).", "Together these used 3.6 vCPU-hours."]}}